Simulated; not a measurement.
{"material": "amorphous SiO₂/largely crystalline HfO₂ with an oxide layer of 75% Tm and 25% C", "family": "dipole layers between amorphous silica and largely crystalline hafnia", "design": {"dopant": "Tm", "codopant": "C", "share": 25}, "added_cations_1e14_per_cm2": {"C": 1.81, "Tm": 5.44}, "method": "Learned potentials made this structure. NEP89 quenched the two films, and PET-MAD relaxed them, and then, with every mass set to 25 u, melted the middle of the stack at 5000 K, held it at 3200 K for 4.5 ps, cooled it to 1400 K in 9 ps and then to 100 K, and relaxed it. r²SCAN in our DFT code at 500 eV (PAW, Γ point, dipole correction) then relaxed it for up to 12 steps, towards 0.12 eV/Å. Atoms tagged 0 stayed where the potentials put them, and those tagged 2 moved as one body. The undoped stacks' and crystalline oxides' values were calculated beforehand in our DFT code, with the same PAW files. A threshold shift is the vacuum step of a blank, which is the same stack with a layer of HfO₂, less this stack's. The learned potential is poor for open 4f shells, so it melted Lu in place of Tm, and only the DFT relaxation tells the two apart. There Tm is trivalent, with its 4f electrons held in the core, so their levels are left out of the gap. In trials with C alone, no chain of bonds joined the silica to the hafnia in 12 of 16 cells. The shift of such a cell is that of two separate faces with the oxide between them, and not of a bonded gate stack. About half of the carbon was free CO₂.", "check_against_measurements": "This method missed its check: for six elements, differences between mean shifts were 0.32 V off, where 0.25 was allowed and predicting no change gives 0.44. That supports a large change's direction, and not its size. The other quantities are unchecked. No measured shift was compared for C. No measured shift was compared for Tm.", "limits": "There is no silicon channel, gate metal or fixed charge, and the layer was put at the interface by hand. The potentials have no explicit long-range electrostatics. PET-MAD's energies favour large dipoles more than r²SCAN's do, so it probably exaggerates differences between layers. The slab's free faces can set its gap. The melt's height is fixed by an assumed volume for each oxide, which the added thickness mostly repeats.", "note": "This is one small glass. Its step scatters from glass to glass by 0.6 to 1.2 V, depending on the layer, so only the mean of many is a prediction. A state's shares are as our DFT code divides it among the atoms, and another division would give other shares.", "caution": "Some of these results are doubtful; see the notes after them.", "zero_of_the_shifts": "The blank only adds HfO₂ to HfO₂, which should shift nothing, yet its vacuum step lies 0.26 ± 0.05 V from that of the stack with no layer, for an unknown cause. So the zero of these shifts is unsure by about that much, and those from the blank were mostly more negative than the measured ones.", "threshold_shift_of_all_cells_V": {"mean": -0.318, "standard_error": 0.092, "cells": 124, "mean_from_the_stack_with_no_layer": -0.047}, "r2SCAN": {"vacuum_step_hafnia_less_silica_eV": -1.82, "slab_gap_eV": 4.027, "highest_filled_state_shares": {"Si": 0.02, "O": 0.95, "Hf": 0.0, "Tm": 0.02, "C": 0.0}, "lowest_empty_state_shares": {"Si": 0.0, "O": 0.4, "Hf": 0.6, "Tm": 0.0, "C": 0.0}, "threshold_shift_V": 0.572, "largest_force_left_eV_per_angstrom": 0.088, "dopants": {"C": {"effective_coordination_number": 2.47, "oxygen_bond_angstrom": 1.223, "share_of_its_oxygens_on_Si": 0.0, "share_of_its_oxygens_on_Hf": 0.0}, "Tm": {"effective_coordination_number": 4.88, "oxygen_bond_angstrom": 2.191, "share_of_its_oxygens_on_Si": 0.6, "share_of_its_oxygens_on_Hf": 0.24}}, "Si_O_Si_bridges": 41, "oxygens_on_one_Si": 14, "O_O_bonds": 0}, "structure_from_the_learned_potentials": {"cell_angstrom": [10.5, 10.5, 29.0], "elements": "Si O O O O O O Si O Si O O Si O Si Si O O O O O O O Si O Si Si Si O Si O O Si O Si O O O Si Si O O O O O O Si Si O O O O O O Si Si O O O O O Si Si O O O O Si O Si O Si Hf O O Hf O O Hf Hf Hf O O Hf O O Hf O O O O O O Hf Hf O O Hf O O O O O O O O Hf O O Hf O O Hf Hf O O Hf O O O O O O Hf O Hf O O O Hf O O O Hf Hf Hf Hf O O O O O Hf Hf Tm O Tm Tm O Tm O O O O O Tm C O O O O O Tm O C", "tags": "111010101010111010011001010101100011111010010110000111001101001101000001211112221112221121212212111211121112221221221211222121111212212121212222111111111111111111111", "positions_angstrom": [[8.305, 3.448, 11.527], [2.126, 9.084, 11.496], [9.888, 0.554, 19.59], [4.388, 4.452, 5.934], [8.4, 7.682, 11.756], [7.135, 4.186, 5.867], [9.728, 2.589, 11.367], [8.097, 5.47, 6.243], [6.875, 2.826, 12.026], [2.338, 1.19, 5.679], [6.004, 1.209, 9.66], [5.652, 2.505, 7.312], [5.785, 7.685, 9.505], [6.722, 6.38, 9.89], [9.249, 4.346, 14.381], [0.326, 8.301, 8.304], [4.342, 0.952, 11.651], [5.387, 7.601, 7.912], [7.51, 8.94, 6.845], [6.915, 8.835, 9.874], [3.64, 7.426, 16.577], [2.685, 3.723, 7.646], [7.8, 0.941, 7.436], [0.849, 2.964, 11.11], [9.202, 10.196, 5.29], [5.736, 3.509, 13.072], [0.176, 9.542, 5.621], [2.603, 7.619, 15.314], [9.549, 5.746, 5.542], [3.322, 1.749, 12.582], [2.906, 9.125, 14.688], [5.148, 8.707, 5.65], [6.307, 1.23, 8.083], [0.181, 9.492, 7.235], [2.962, 8.744, 10.159], [1.117, 7.692, 15.929], [9.511, 8.111, 9.245], [4.307, 7.735, 10.256], [7.334, 5.162, 9.002], [5.132, 10.328, 5.906], [6.141, 6.878, 15.228], [1.743, 5.409, 5.706], [5.978, 4.854, 8.148], [9.761, 8.989, 18.03], [0.517, 6.892, 7.513], [3.557, 2.059, 9.341], [2.798, 0.129, 15.276], [0.481, 6.482, 5.939], [0.49, 7.967, 5.154], [2.345, 2.781, 5.221], [3.814, 0.568, 5.361], [3.736, 10.049, 9.574], [1.769, 8.412, 9.079], [1.397, 4.239, 11.857], [2.765, 4.144, 6.076], [6.256, 7.944, 6.581], [7.999, 4.154, 10.095], [3.164, 1.136, 14.045], [8.501, 5.274, 7.818], [1.244, 0.474, 15.67], [6.557, 0.323, 5.244], [7.849, 10.387, 6.174], [4.434, 0.903, 10.036], [9.262, 10.02, 10.868], [1.267, 0.123, 5.049], [1.085, 2.626, 9.51], [5.297, 0.058, 7.532], [2.272, 2.344, 8.392], [1.971, 1.234, 7.262], [5.749, 4.013, 6.758], [7.004, 6.656, 5.963], [8.492, 8.654, 10.458], [9.944, 2.241, 23.516], [4.674, 0.27, 19.715], [9.672, 4.078, 20.323], [0.522, 5.761, 19.845], [9.892, 10.017, 13.762], [3.546, 3.99, 23.942], [2.103, 7.489, 22.421], [4.694, 5.738, 23.509], [2.819, 3.941, 18.041], [7.205, 9.012, 18.308], [4.18, 5.368, 18.749], [9.942, 5.74, 23.524], [5.944, 5.739, 21.924], [5.986, 0.488, 23.89], [0.425, 2.326, 19.781], [1.805, 3.965, 20.131], [8.794, 7.492, 23.951], [3.677, 0.388, 16.595], [8.797, 0.497, 23.95], [1.842, 0.548, 20.282], [8.795, 3.989, 23.946], [4.692, 9.236, 23.514], [0.577, 9.313, 19.77], [0.693, 9.234, 21.939], [6.518, 0.87, 17.342], [8.475, 4.19, 18.754], [9.65, 5.846, 18.313], [0.737, 3.992, 23.889], [7.131, 7.462, 20.34], [8.43, 8.723, 14.769], [1.748, 2.081, 18.182], [3.221, 9.237, 22.127], [9.859, 7.596, 20.185], [9.178, 0.717, 16.478], [3.03, 7.279, 18.43], [8.473, 2.242, 22.127], [0.737, 0.49, 23.889], [7.359, 7.491, 22.417], [8.818, 5.812, 14.824], [3.545, 7.488, 23.941], [9.944, 9.24, 23.526], [5.77, 5.86, 19.794], [8.472, 9.243, 22.14], [3.218, 5.739, 22.125], [8.26, 0.33, 18.185], [0.7, 2.24, 21.933], [4.287, 2.578, 18.675], [7.16, 0.403, 20.278], [0.692, 5.743, 21.937], [3.224, 2.238, 22.132], [5.986, 3.995, 23.889], [5.985, 2.048, 19.648], [3.546, 0.487, 23.945], [5.944, 9.234, 19.858], [7.764, 2.334, 18.726], [6.708, 4.02, 20.202], [1.861, 7.42, 20.255], [7.36, 0.492, 22.422], [2.155, 9.253, 18.428], [8.471, 5.742, 22.136], [5.985, 7.485, 23.885], [8.514, 7.465, 18.734], [7.357, 3.992, 22.417], [3.135, 0.634, 18.488], [4.692, 2.239, 23.521], [1.75, 5.732, 18.215], [5.946, 2.245, 21.939], [0.317, 3.92, 14.455], [0.736, 7.491, 23.899], [5.946, 9.235, 21.932], [2.108, 3.988, 22.416], [2.109, 0.488, 22.418], [7.596, 6.507, 13.268], [8.654, 3.126, 15.289], [7.179, 1.55, 15.446], [2.28, 4.524, 13.89], [5.826, 2.698, 14.434], [0.329, 2.45, 16.164], [2.778, 6.446, 14.239], [5.207, 4.965, 16.14], [7.148, 5.83, 18.347], [1.743, 1.687, 11.918], [2.348, 3.709, 16.137], [10.363, 9.292, 15.943], [5.651, 5.92, 15.675], [10.07, 3.151, 18.012], [4.663, 7.714, 19.565], [8.709, 4.483, 12.761], [7.732, 0.143, 13.846], [5.979, 5.092, 13.079], [0.465, 10.252, 11.925], [3.993, 3.262, 12.737], [8.617, 9.79, 14.082]]}, "structure_after_r2SCAN": {"cell_angstrom": [10.5, 10.5, 29.0], "elements": "Si O O O O O O Si O Si O O Si O Si Si O O O O O O O Si O Si Si Si O Si O O Si O Si O O O Si Si O O O O O O Si Si O O O O O O Si Si O O O O O Si Si O O O O Si O Si O Si Hf O O Hf O O Hf Hf Hf O O Hf O O Hf O O O O O O Hf Hf O O Hf O O O O O O O O Hf O O Hf O O Hf Hf O O Hf O O O O O O Hf O Hf O O O Hf O O O Hf Hf Hf Hf O O O O O Hf Hf Tm O Tm Tm O Tm O O O O O Tm C O O O O O Tm O C", "tags": "111010101010111010011001010101100011111010010110000111001101001101000001211112221112221121212212111211121112221221221211222121111212212121212222111111111111111111111", "positions_angstrom": [[8.346, 3.536, 11.491], [2.086, 9.233, 11.439], [9.909, 0.568, 19.27], [4.388, 4.452, 5.934], [8.449, 7.883, 11.669], [7.135, 4.186, 5.867], [9.771, 2.658, 11.378], [8.097, 5.47, 6.243], [6.948, 2.898, 12.046], [2.338, 1.19, 5.679], [6.004, 1.226, 9.656], [5.652, 2.505, 7.312], [5.763, 7.706, 9.498], [6.721, 6.408, 9.885], [9.239, 4.51, 14.232], [0.326, 8.301, 8.304], [4.354, 0.948, 11.622], [5.387, 7.601, 7.912], [7.51, 8.94, 6.845], [6.872, 8.889, 9.809], [3.591, 7.594, 16.238], [2.685, 3.723, 7.646], [7.8, 0.941, 7.436], [0.868, 3.066, 11.029], [9.202, 10.196, 5.29], [5.758, 3.663, 12.968], [0.176, 9.542, 5.621], [2.661, 7.791, 14.896], [9.549, 5.746, 5.542], [3.373, 1.884, 12.452], [3.047, 9.282, 14.302], [5.148, 8.707, 5.65], [6.307, 1.23, 8.083], [0.181, 9.492, 7.235], [2.945, 8.782, 10.147], [1.123, 7.857, 15.362], [9.482, 8.123, 9.19], [4.29, 7.767, 10.262], [7.33, 5.188, 8.989], [5.132, 10.328, 5.906], [6.009, 7.21, 14.892], [1.743, 5.409, 5.706], [5.978, 4.854, 8.148], [9.743, 9.054, 17.674], [0.517, 6.892, 7.513], [3.534, 2.069, 9.366], [2.826, 0.218, 15.002], [0.481, 6.482, 5.939], [0.49, 7.967, 5.154], [2.345, 2.781, 5.221], [3.814, 0.568, 5.361], [3.742, 10.057, 9.526], [1.756, 8.423, 9.08], [1.424, 4.387, 11.664], [2.765, 4.144, 6.076], [6.256, 7.944, 6.581], [8.009, 4.162, 10.045], [3.225, 1.386, 13.95], [8.501, 5.274, 7.818], [1.239, 0.498, 15.311], [6.557, 0.323, 5.244], [7.849, 10.387, 6.174], [4.438, 0.901, 10.009], [9.206, 10.191, 10.614], [1.267, 0.123, 5.049], [1.042, 2.617, 9.456], [5.297, 0.058, 7.532], [2.272, 2.344, 8.392], [1.971, 1.234, 7.262], [5.749, 4.013, 6.758], [7.004, 6.656, 5.963], [8.47, 8.776, 10.332], [9.898, 2.278, 23.127], [4.672, 0.316, 19.346], [9.632, 4.186, 19.936], [0.477, 5.821, 19.452], [9.688, 10.225, 13.497], [3.5, 4.027, 23.554], [2.058, 7.525, 22.032], [4.649, 5.775, 23.12], [2.776, 3.983, 17.716], [7.163, 9.107, 17.902], [4.144, 5.416, 18.361], [9.896, 5.777, 23.136], [5.898, 5.776, 21.535], [5.94, 0.525, 23.501], [0.332, 2.419, 19.401], [1.756, 4.0, 19.753], [8.748, 7.528, 23.562], [3.678, 0.397, 16.345], [8.752, 0.534, 23.562], [1.822, 0.575, 19.925], [8.749, 4.026, 23.557], [4.647, 9.273, 23.126], [0.576, 9.326, 19.404], [0.648, 9.27, 21.55], [6.47, 1.178, 17.262], [8.457, 4.263, 18.339], [9.616, 5.93, 17.929], [0.691, 4.029, 23.5], [7.11, 7.509, 19.942], [8.368, 8.732, 14.418], [1.671, 2.108, 17.816], [3.176, 9.274, 21.738], [9.819, 7.637, 19.799], [9.106, 0.79, 16.178], [3.012, 7.328, 18.074], [8.427, 2.278, 21.738], [0.692, 0.527, 23.5], [7.313, 7.527, 22.029], [8.715, 5.911, 14.768], [3.5, 7.525, 23.553], [9.899, 9.277, 23.138], [5.745, 5.89, 19.389], [8.426, 9.279, 21.751], [3.172, 5.776, 21.737], [8.328, 0.362, 17.945], [0.655, 2.276, 21.545], [4.209, 2.618, 18.342], [7.156, 0.404, 19.905], [0.646, 5.78, 21.549], [3.179, 2.274, 21.744], [5.941, 4.032, 23.501], [6.017, 2.046, 19.119], [3.501, 0.523, 23.557], [5.908, 9.274, 19.478], [8.036, 2.34, 18.575], [6.66, 4.055, 19.729], [1.829, 7.47, 19.883], [7.314, 0.528, 22.034], [2.12, 9.288, 18.07], [8.425, 5.778, 21.748], [5.94, 7.522, 23.496], [8.468, 7.524, 18.341], [7.311, 4.029, 22.029], [3.086, 0.704, 18.2], [4.647, 2.276, 23.133], [1.716, 5.806, 17.835], [5.901, 2.282, 21.55], [0.315, 4.146, 14.275], [0.69, 7.528, 23.51], [5.901, 9.272, 21.544], [2.062, 4.025, 22.028], [2.063, 0.524, 22.03], [7.596, 6.702, 13.154], [8.669, 3.198, 15.025], [7.147, 1.667, 15.23], [2.319, 4.662, 13.676], [5.778, 2.925, 14.378], [0.347, 2.518, 15.821], [2.943, 6.582, 13.888], [5.096, 5.25, 15.74], [7.105, 5.911, 17.936], [1.782, 1.839, 11.848], [2.367, 3.755, 15.81], [10.297, 9.38, 15.568], [5.519, 6.231, 15.311], [10.125, 3.334, 17.619], [4.644, 7.748, 19.193], [8.751, 4.675, 12.615], [7.488, 0.154, 13.658], [6.012, 5.234, 12.918], [0.389, 10.431, 11.719], [4.072, 3.384, 12.514], [8.448, 9.862, 13.803]]}, "notes_on_the_results": {"known_limit": "Where our DFT code holds a lanthanide's 4f shell in the core, it uses pslibrary's PAW files with an added f projector. That projector was set by agreement with VASP, so a repeat in VASP isn't wholly independent. "}, "run_times": ["melt and quench of 2 cells with the learned potential PET-MAD, 64 runs (165 atoms): 2,733 to 6,020 s each on 4 vCPUs (AMD EPYC).", "r²SCAN relaxation in our DFT code, 126 runs (165 atoms): 150 to 1,183 s each on 16 vCPUs (AMD EPYC, Intel Xeon).", "HSE06 single point in our DFT code, 4 runs (165 atoms): 540 to 1,807 s each on 16 vCPUs (AMD EPYC, Intel Xeon)."]}